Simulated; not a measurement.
{"formula": "GdMoO4", "space_group": "I4_1/amd", "property": "surface energy and band edges", "of": {"face": "(1 1 0)", "termination": "half a plane of O, with half a plane of GdMo at 0.95 Å, half a plane of O at 1.90 Å and 2 O at 2.57 Å beneath it as cut"}, "method": {"name": "r²SCAN+U (U = 2.7 eV on Mo) on a slab", "program": "dft", "known_error": "Magnets with a gap are untested, and on ten faces of other crystals ionisation energies were on average 0.8 eV too low in r²SCAN and 0.4 eV off in HSE06, and up to 1.7 and 1.1 too low. No slab in those tests had a U."}, "notes": ["The slab was started in the crystal's magnetic order, and no other was tried at the face.", "The moments are sizes, for each element's outermost atoms, however deep those lie. Each is within a sphere whose radius is about 0.4 of its atom's shortest bond, so a change in that bond at the face changes the value by that alone.", "The cut isn't flat, but goes round some atoms.", "The cut breaks 11.6 Gd–O (2.33 Å) bonds per nm², for the two new faces together.", "In the slab's middle, the orbitals that have a U started from the crystal's own filling. Near its faces they went on from a thinner slab's, which had started from that too. The free atoms were slightly shaken. The outer ions' other fillings weren't searched, and one may lie lower.", "The slab is bare and stoichiometric. A learned potential (PET-OMat, with Tb for Gd) chose its cut and starting positions, from which r²SCAN+U relaxed it, with its middle held. A reconstruction may have been missed.", "The remaining notes are on the crystal's structure and ground state.", "The gap in r²SCAN+U may be too narrow, but a U on Mo or W can also open a gap in a crystal that is really a metal.", "r²SCAN+U can choose the wrong magnetic order, or give one to a crystal that really has none."], "structure": {"origin_choice": 2, "cell": {"a": 7.276, "c": 6.691}, "sites": [["Gd", "4a", 0, 0.75, 0.125], ["Mo", "4b", 0, 0.25, 0.375], ["O", "16h", 0, 0.0654, 0.189]], "relaxed_in": "r²SCAN+U (U = 2.7 eV on Mo)", "starting_structure": "a guess, made by putting other elements into another crystal's structure, and relaxing or resizing it with learned potentials", "slab": {"atoms": 72, "thickness_A": 15.4, "surface_cell": {"a": 6.69, "b": 10.29, "gamma": 90.0}}}, "values": {"surface_energy_J_per_m2": 0.74, "ionisation_energy_eV": 5.12, "electron_affinity_eV": 4.23, "gap_at_face_eV": 0.89, "tensile_surface_stress_averaged_over_directions_N_per_m": 1.8, "outer_atoms_move_out_from_slab_middle_A": {"O": 0.06}, "moment_within_spheres_of_topmost_atoms_μB": {"Gd": 6.85, "Mo": 0.41}, "their_moment_within_spheres_in_the_crystal_μB": {"Gd": 6.87, "Mo": 0.45}}, "ground_state": {"method": "r²SCAN+U", "program": "dft", "energy_above_hull_meV_per_atom": 116, "magnetic_order": "antiferromagnetic"}, "notes_on_the_results": {"notes": ["Shaken and relaxed in DFT, the crystal itself gains a little by distorting, which may have lowered this surface energy by up to 0.04 J/m².", "A calculation of the band edges in HSE06 failed.", "Another cut of this face gives 0.77 J/m²."]}, "run_times": {"this_property": ["The learned potential PET-OMat, first guess at the structure, which DFT may not use (24 atoms): 10 s on 4 vCPUs (AMD EPYC).", "The learned potential PET-OMat, screening and relaxations of candidate slabs, 4 runs: from 2.2 min (at most 96 atoms, 1 face) to 7.3 min (at most 200 atoms, 6 faces) on 16 vCPUs, summing to 18 min.", "r²SCAN+U relaxation in a fixed cell, 11 runs (spin-polarised): from 2.5 min (24 atoms, 84 k-points, 8 steps) to 19 min (120 atoms, 12 k-points, cell with vacuum, 10 steps) on 16 vCPUs, summing to 72 min.", "r²SCAN+U single point, 15 runs (spin-polarised): from 15 s (24 atoms, 100 k-points) to 4.4 min (120 atoms, 12 k-points, cell with vacuum) on 16 vCPUs, summing to 23 min.", "r²SCAN+U single point with band energies, 5 runs (spin-polarised): from 9 s (24 atoms, 54 k-points, bands at 1 k-point) to 8.9 min (120 atoms, 12 k-points, bands at 17 k-points, cell with vacuum) on 16 vCPUs, summing to 23 min.", "r²SCAN+U single point with band energies (24 atoms, 3×3×3 k-mesh, bands at 1 k-point, spin-polarised): 15 s on 4 vCPUs (AMD EPYC).", "HSE06 single point with band energies (24 atoms, 3×3×3 k-mesh, bands at 2 k-points, spin-polarised): 35 s on 16 vCPUs (AMD EPYC).", "HSE06 single point, unfinished, 3 runs (48 atoms, spin-polarised, cell with vacuum): from 5.0 h (6 k-points) to 10 h (9 k-points) on 16 vCPUs (AMD EPYC), summing to 20 h.", "HSE06 single point, with its SCF unconverged, 2 runs (48 atoms, 6 k-points, spin-polarised, cell with vacuum): 16 to 23 min each on 16 vCPUs (AMD EPYC).", "HSE06 single point (72 atoms, 6 k-points, spin-polarised, cell with vacuum): 1.9 h on 32 vCPUs (AMD EPYC).", "Together these used 428 vCPU-hours.", "These runs were for 4 cuts of its faces together."]}}